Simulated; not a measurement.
{"formula": "Ba2AgSi3", "space_group": "Fddd", "property": "point defect", "of": {"defect": "Al on Si's site", "site": ["Si", "32h", 0.114, 0.2953, 0.878]}, "method": {"name": "r²SCAN supercell at one k-point, searched from several starting structures in PBEsol, corrected for its size, and set against HSE06's band edges", "program": "VASP 6.6.1, with our DFT code for the band edges and the permittivity, and pydefect 0.10.1 for the correction", "known_error": "Twenty-four acceptors' levels were 0.26 eV from measured ones on average, and mostly too deep; formation energies were 0.5 eV off for Schottky and Frenkel pairs, nearly all in halides, and a like calculation of neutral oxygen vacancies was 0.8 eV off; those tests had no host whose gap r²SCAN closes."}, "notes": ["Aligned by the mean electrostatic potential, HSE06's valence-band top lies 0.11 eV below r²SCAN's, and its conduction-band bottom 0.01 eV below r²SCAN's, whose gap is 0.07 eV with the supercell's settings. Unless it is said below, a deep level stays put while those edges move, so its depth changes by that edge's shift.", "Only the nearest neighbours are listed, so longer bonds may be left out.", "The remaining notes are on the crystal's structure and ground state.", "In an intermetallic compound, boride, carbide or silicide of a transition metal, the gap in r²SCAN can be too wide as well as too narrow."], "caution": "Some of these results are doubtful; see the notes after them.", "structure": {"origin_choice": 2, "cell": {"a": 8.615, "b": 14.934, "c": 19.893}, "sites": [["Ba", "16g", 0.125, 0.125, 0.0006], ["Ba", "16g", 0.125, 0.125, 0.5004], ["Ag", "16f", 0.125, 0.292, 0.125], ["Si", "16f", 0.125, 0.4653, 0.125], ["Si", "32h", 0.114, 0.2953, 0.878]], "relaxed_in": "r²SCAN", "starting_structure": "a measured one from the Crystallography Open Database"}, "values": {"host_band_gap_eV": 0.17, "stable_charges": [0, -1], "transition_levels": [{"charges": "0/-1", "above_valence_band_eV": 0.01, "below_conduction_band_eV": 0.16, "kind": "shallow acceptor"}], "formation_energy_with_fermi_level_at_valence_band_top_eV": {"0": 0.5, "-1": 0.51}, "formation_energy_with_fermi_level_in_mid_gap_eV": 0.43, "growth_for_these_energies": {"favours_the_defect": "most", "chemical_potentials_from_elements_at_0_K_eV": {"Al": -0.34, "Si": -0.7}, "in_equilibrium_with": ["solid BaAg₂ from the Materials Project", "solid Ba₂Ag₅Al₅ from the Materials Project", "solid Ba₃Al₂Si₂ from the Materials Project"]}}, "ground_state": {"method": "r²SCAN", "program": "our DFT code", "energy_above_hull_meV_per_atom": 0, "magnetic_order": "none"}, "notes_on_the_results": {"notes": ["Charges from +1 to −1 were calculated, in a supercell of 72 atoms whose images lie 12.4 Å apart. There, at one mean-value k-point, away from Γ, VASP relaxed nine defect structures with PBEsol, and then, with r²SCAN, the best at each charge that the defect held. A relaxation stops, often at its first step in the second functional, once it is predicted to gain under 4 meV more in the first or 8 meV in the second, and that gain is counted. One that runs out of steps may have up to 50 meV left. The size correction (after Kumagai and Oba) uses a static permittivity of 27 to 41 by axis, from our DFT code's perturbation theory with r²SCAN. That functional gives this crystal a direct gap of only 0.11 eV, so the permittivity is a rough one, from a coarse k-mesh that avoids the points of high symmetry. Of two sites it is on the one that is lowest at a charge of −1, by 0.03 eV in PBEsol. Its other charges were started only there, and on another site its levels may differ.", "The level (0/−1) is shallow: no deeper state of its hole was found by a search that began in PBEsol, and a hydrogen-like model with a calculated band mass of 0.65 free-electron masses binds it by under 0.01 eV.", "At a charge of −1, it has 2 Si at 2.46 Å and 1 Ag at 2.63 Å, where Si had 2 Si at 2.38 Å and 1 Ag at 2.60 Å.", "The remaining notes are on the crystal's structure and ground state.", "Learned potentials relaxed some other structures of this formula and put them higher, and DFT didn't calculate them, so one may still be lower."]}, "run_times": {"this_property": ["Our DFT code, r²SCAN single point (24 atoms, 3×3×3 k-mesh): 19 s on 4 vCPUs (AMD EPYC).", "Our DFT code, HSE06 single point with band energies, 3 runs (24 atoms, 45 k-points): from 5.8 min (bands at 2 k-points) to 7.0 min (bands at 4 k-points) on 32 vCPUs (AMD EPYC), summing to 19 min.", "Our DFT code, r²SCAN single point with band energies (24 atoms, 45 k-points, bands at 4 k-points): 13 s on 16 vCPUs (AMD EPYC).", "Our DFT code, r²SCAN DFPT permittivity and Born charges with their ground state (24 atoms, 3×3×3 k-mesh): 11 min on 16 vCPUs (AMD EPYC).", "Our DFT code, r²SCAN DFPT Γ-point phonons with their ground state (24 atoms, 3×3×3 k-mesh): 77 min on 16 vCPUs (AMD EPYC).", "pydefect, finite-size charge corrections, 8 runs: 2 to 4 s each on 4 vCPUs, summing to 25 s.", "Its runs, timed or not, include those on the perfect crystal, and any on an element, but not those behind its hull of competing phases."]}}